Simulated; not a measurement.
{"material": "amorphous Si₀.₆Al₀.₄N₁.₂ on GaN", "family": "amorphous insulators on GaN and silicon carbide", "design": {"channel": "GaN", "host": "Si", "guest": "Al", "share": 0.4, "nitrogen": 1}, "what": "one cell of amorphous Si₀.₆Al₀.₄N₁.₂", "formula": "Al24N72Si36", "method": "Quenched from the melt with the learned potential PET-MAD, which also gave the vibrations, and relaxed with its cell in r²SCAN (our DFT code). The gap with vibrations is from one snapshot, so its difference from the gap at rest is noisy. A gap is at Γ. It passes over one filled level for every 20 anions, and up to as many empty ones that are spread over fewer than ten atoms. The optical permittivity is from r²SCAN in VASP.", "check_against_measurements": {"summary": "Barriers for holes were compared with 18 photoemission values from three groups, mostly of simple oxides on GaN. A change of insulator within one group's values was 0.63 eV off, against 1.03 eV for predicting no change, but among the metal oxides alone it was hardly better than predicting no change. Barriers for electrons failed the same check (1.6 eV off, no better than no change), and oxynitrides, the interface's own dipole and the other properties are unchecked.", "properties": {"barrier for holes": {"bar": "missed, with an error in a change of 0.63 eV, where 0.5 was allowed and predicting no change gives 1.03", "least_change_taken_as_resolved": "0.65 eV"}}, "failed": {"barrier for electrons": "an error in a change of 1.63 eV, against a bar of 0.50 and 1.60 for predicting no change"}}, "known_limit": "Against 12 measured cases on GaN and SiC, ten of this method's conduction edges were within about 0.8 eV, as often high as low. MgO's was about 3 eV too low, and that of an oxide of Al and Ti 1.5 eV too high. So a change in the barrier for electrons between insulators was no better than predicting none.", "caveats": ["By our own rule, a cell is partly crystallised if its cations' strongest Bragg peak is over half a perfect crystal's. Glassy ones have 0.15 to 0.4 of it, and some lie between.", "The hybrid's gaps of these glasses can miss those of real films by about 2 eV either way. Silica's is 9.9 eV against a measured 8.9 (Afanas'ev and Stesmans, 2000), and MgO's barriers on GaN are 2.3 eV for holes and 0.1 for electrons, against a measured 1.2 and 2.8 (Supardan and colleagues, 2019)."], "quench_ps": 14.4, "partly_crystallised": false, "density_g_cm3": 2.851, "optical_permittivity_zz": 4.064, "gap_ev": {"r2scan": 2.948, "hse06": 3.794, "dielectric_dependent_pbe0": 4.507, "dielectric_dependent_pbe0_with_vibrations": 4.196}, "cations": {"Al": {"anions_around": 4.083, "median_bond_angstrom": 1.899}, "Si": {"anions_around": 3.917, "median_bond_angstrom": 1.732}}, "largest_force_left_ev_angstrom": 0.019, "structure_from_learned_potential": {"lattice_angstrom": [[11.588, 0.0, 0.0], [0.0, 11.588, 0.0], [0.0, 0.0, 11.588]], "sites_fractional": [["Si", 0.4418, 0.8592, 0.4263], ["Al", 0.062, 0.5865, 0.2034], ["N", 0.1466, 0.4715, 0.8081], ["N", 0.7393, 0.621, 0.633], ["N", 0.9399, 0.8786, 0.9572], ["N", 0.4479, 0.0309, 0.1956], ["Si", 0.9896, 0.6771, 0.5172], ["Si", 0.2535, 0.1354, 0.6211], ["Al", 0.2248, 0.9405, 0.0502], ["N", 0.3415, 0.8381, 0.7628], ["N", 0.6633, 0.5019, 0.798], ["Al", 0.2503, 0.966, 0.4533], ["N", 0.8219, 0.8195, 0.3313], ["Si", 0.3853, 0.4946, 0.6077], ["N", 0.2145, 0.6248, 0.2067], ["N", 0.1235, 0.2096, 0.684], ["Si", 0.0901, 0.2529, 0.536], ["N", 0.0556, 0.3922, 0.5357], ["Al", 0.2059, 0.3377, 0.7568], ["N", 0.4211, 0.244, 0.0901], ["N", 0.6842, 0.1428, 0.8102], ["N", 0.9845, 0.3824, 0.9486], ["N", 0.0642, 0.8463, 0.2742], ["Al", 0.6756, 0.8181, 0.2664], ["N", 0.938, 0.6778, 0.1599], ["N", 0.9782, 0.8322, 0.5149], ["N", 0.5746, 0.2751, 0.6456], ["Si", 0.8077, 0.648, 0.0791], ["Si", 0.8539, 0.3869, 0.0219], ["N", 0.7225, 0.6495, 0.2068], ["Si", 0.7429, 0.2843, 0.2275], ["Si", 0.7672, 0.4826, 0.6953], ["Al", 0.9067, 0.6556, 0.7138], ["N", 0.5944, 0.1042, 0.0203], ["N", 0.5229, 0.8075, 0.3117], ["Al", 0.0193, 0.8331, 0.1027], ["Si", 0.4296, 0.5291, 0.0458], ["Al", 0.458, 0.8713, 0.1707], ["Si", 0.0852, 0.0059, 0.2585], ["Si", 0.0642, 0.0999, 0.7724], ["N", 0.2431, 0.4156, 0.3475], ["N", 0.0956, 0.8268, 0.7293], ["Si", 0.9724, 0.8765, 0.6631], ["Al", 0.511, 0.6415, 0.4573], ["N", 0.9586, 0.0233, 0.3424], ["Si", 0.6927, 0.1877, 0.6663], ["Al", 0.0511, 0.7754, 0.8768], ["Al", 0.2833, 0.5237, 0.8661], ["N", 0.2154, 0.0425, 0.3152], ["Si", 0.2893, 0.1118, 0.8623], ["N", 0.1455, 0.7935, 0.0041], ["Si", 0.65, 0.8399, 0.0153], ["N", 0.7515, 0.1492, 0.2715], ["N", 0.1795, 0.021, 0.8234], ["Al", 0.8363, 0.2113, 0.8661], ["N", 0.4004, 0.2286, 0.3278], ["N", 0.628, 0.3642, 0.2306], ["N", 0.9547, 0.197, 0.5033], ["N", 0.0224, 0.4549, 0.2737], ["N", 0.6917, 0.9098, 0.887], ["N", 0.365, 0.6075, 0.3997], ["Si", 0.9494, 0.8802, 0.3745], ["N", 0.3143, 0.6317, 0.6225], ["Al", 0.9105, 0.3603, 0.5982], ["Si", 0.678, 0.4805, 0.9426], ["Si", 0.8441, 0.6802, 0.2928], ["Al", 0.8421, 0.1178, 0.4015], ["Al", 0.5765, 0.3991, 0.5348], ["N", 0.3528, 0.1627, 0.7271], ["N", 0.7534, 0.7356, 0.9775], ["Si", 0.2176, 0.9081, 0.7258], ["Al", 0.2148, 0.7866, 0.2818], ["N", 0.7588, 0.4184, 0.5543], ["N", 0.8035, 0.5203, 0.0133], ["N", 0.4149, 0.3874, 0.5055], ["N", 0.4703, 0.2818, 0.875], ["N", 0.8772, 0.6107, 0.4227], ["Si", 0.0094, 0.3413, 0.1908], ["Si", 0.0842, 0.2643, 0.9756], ["N", 0.4342, 0.4983, 0.2004], ["N", 0.278, 0.81, 0.4289], ["N", 0.9647, 0.027, 0.6886], ["Si", 0.6037, 0.61, 0.7102], ["Al", 0.1062, 0.4696, 0.4115], ["Al", 0.4702, 0.3218, 0.2177], ["Si", 0.3232, 0.3124, 0.4188], ["N", 0.1188, 0.6285, 0.4528], ["N", 0.3553, 0.6441, 0.9638], ["N", 0.5147, 0.703, 0.7703], ["Si", 0.361, 0.3051, 0.9741], ["Si", 0.008, 0.4953, 0.8414], ["N", 0.6883, 0.9092, 0.1408], ["N", 0.0955, 0.2582, 0.119], ["Al", 0.4356, 0.7686, 0.8922], ["N", 0.301, 0.8413, 0.1586], ["Si", 0.315, 0.5312, 0.2864], ["N", 0.8445, 0.2433, 0.7048], ["N", 0.5278, 0.5393, 0.6052], ["Si", 0.6936, 0.047, 0.919], ["Si", 0.2609, 0.6706, 0.4855], ["N", 0.6315, 0.5507, 0.3999], ["N", 0.8117, 0.0958, 0.0018], ["N", 0.738, 0.331, 0.9448], ["Si", 0.4494, 0.1003, 0.0697], ["N", 0.7545, 0.105, 0.5523], ["Si", 0.7506, 0.5596, 0.4884], ["N", 0.3435, 0.0427, 0.9793], ["Si", 0.3712, 0.0828, 0.3102], ["Al", 0.6072, 0.2387, 0.9279], ["N", 0.3523, 0.4064, 0.725], ["N", 0.219, 0.9958, 0.6028], ["Si", 0.4488, 0.2824, 0.7307], ["Si", 0.8201, 0.8316, 0.8797], ["N", 0.9787, 0.6358, 0.8607], ["N", 0.8649, 0.3297, 0.1582], ["N", 0.2271, 0.2493, 0.9071], ["N", 0.5073, 0.8216, 0.0236], ["N", 0.4066, 0.0007, 0.4289], ["N", 0.0027, 0.1586, 0.8954], ["N", 0.3257, 0.4404, 0.9934], ["N", 0.5725, 0.5174, 0.0305], ["Al", 0.9597, 0.0335, 0.9983], ["Al", 0.7155, 0.0624, 0.1381], ["N", 0.0753, 0.0001, 0.1083], ["Si", 0.8858, 0.1282, 0.6158], ["Al", 0.2603, 0.712, 0.0719], ["N", 0.486, 0.781, 0.5424], ["N", 0.2326, 0.2215, 0.5012], ["Al", 0.6083, 0.5262, 0.2296], ["N", 0.865, 0.8101, 0.7408], ["Si", 0.4139, 0.7477, 0.6688], ["N", 0.9084, 0.4712, 0.7256]]}, "structure_after_r2scan": {"lattice_angstrom": [[11.458, -0.051, 0.005], [-0.051, 11.907, 0.078], [0.005, 0.078, 11.389]], "sites_fractional": [["Si", 0.4467, 0.8592, 0.4288], ["Al", 0.0615, 0.5853, 0.1917], ["N", 0.1478, 0.4716, 0.8022], ["N", 0.7427, 0.6215, 0.6351], ["N", 0.9414, 0.8818, 0.9556], ["N", 0.4494, 0.0313, 0.1992], ["Si", 0.9957, 0.6872, 0.4816], ["Si", 0.2528, 0.1364, 0.6199], ["Al", 0.2262, 0.9408, 0.0486], ["N", 0.3438, 0.8373, 0.764], ["N", 0.6631, 0.5031, 0.7999], ["Al", 0.2531, 0.9601, 0.4573], ["N", 0.8179, 0.8128, 0.331], ["Si", 0.3869, 0.4937, 0.605], ["N", 0.2133, 0.628, 0.2108], ["N", 0.1223, 0.2072, 0.6843], ["Si", 0.0889, 0.251, 0.5339], ["N", 0.0531, 0.3869, 0.5352], ["Al", 0.204, 0.3373, 0.756], ["N", 0.4227, 0.2441, 0.0908], ["N", 0.6833, 0.1457, 0.8093], ["N", 0.9877, 0.3836, 0.9497], ["N", 0.0615, 0.8427, 0.2768], ["Al", 0.6727, 0.8141, 0.2623], ["N", 0.9378, 0.6795, 0.1544], ["N", 0.975, 0.8247, 0.5164], ["N", 0.5781, 0.28, 0.6419], ["Si", 0.8063, 0.6473, 0.0708], ["Si", 0.8549, 0.3884, 0.0224], ["N", 0.7202, 0.6499, 0.2004], ["Si", 0.7402, 0.2833, 0.228], ["Si", 0.7644, 0.4821, 0.6935], ["Al", 0.8765, 0.6547, 0.7454], ["N", 0.5937, 0.1046, 0.0212], ["N", 0.5217, 0.8064, 0.3118], ["Al", 0.0201, 0.8342, 0.1026], ["Si", 0.4269, 0.5274, 0.0474], ["Al", 0.4568, 0.8757, 0.171], ["Si", 0.0862, 0.0028, 0.2615], ["Si", 0.0634, 0.0986, 0.7742], ["N", 0.2428, 0.4153, 0.3476], ["N", 0.0978, 0.8305, 0.7301], ["Si", 0.9731, 0.8769, 0.6658], ["Al", 0.5129, 0.6446, 0.4538], ["N", 0.9533, 0.0171, 0.3412], ["Si", 0.6927, 0.19, 0.6634], ["Al", 0.0524, 0.7752, 0.8772], ["Al", 0.2861, 0.522, 0.8611], ["N", 0.2157, 0.0393, 0.3212], ["Si", 0.29, 0.1147, 0.8632], ["N", 0.1474, 0.7954, 0.0035], ["Si", 0.6485, 0.842, 0.0139], ["N", 0.7479, 0.1498, 0.2695], ["N", 0.1798, 0.0219, 0.8266], ["Al", 0.8375, 0.2095, 0.8684], ["N", 0.4007, 0.2254, 0.3313], ["N", 0.6277, 0.3652, 0.2368], ["N", 0.9582, 0.1902, 0.4953], ["N", 0.0221, 0.4592, 0.2682], ["N", 0.6915, 0.9152, 0.8857], ["N", 0.3634, 0.6078, 0.4032], ["Si", 0.9426, 0.8788, 0.3698], ["N", 0.3162, 0.6292, 0.6303], ["Al", 0.9095, 0.3635, 0.6009], ["Si", 0.6761, 0.4748, 0.946], ["Si", 0.8425, 0.6815, 0.2838], ["Al", 0.8409, 0.1158, 0.3989], ["Al", 0.5788, 0.402, 0.5301], ["N", 0.3551, 0.1632, 0.7255], ["N", 0.7516, 0.738, 0.9712], ["Si", 0.2208, 0.9119, 0.7288], ["Al", 0.2156, 0.7856, 0.2831], ["N", 0.7596, 0.4235, 0.5512], ["N", 0.8048, 0.5193, 0.0119], ["N", 0.4183, 0.3909, 0.5006], ["N", 0.4733, 0.2838, 0.8724], ["N", 0.8811, 0.6124, 0.418], ["Si", 0.0106, 0.3431, 0.1916], ["Si", 0.0854, 0.2638, 0.9778], ["N", 0.4319, 0.4977, 0.2023], ["N", 0.2745, 0.8073, 0.4347], ["N", 0.9618, 0.0253, 0.6893], ["Si", 0.6011, 0.6082, 0.7121], ["Al", 0.1055, 0.4658, 0.4105], ["Al", 0.4696, 0.32, 0.2203], ["Si", 0.3247, 0.3126, 0.4186], ["N", 0.1201, 0.6212, 0.4644], ["N", 0.3533, 0.6405, 0.9653], ["N", 0.5167, 0.7009, 0.7734], ["Si", 0.3635, 0.3058, 0.9726], ["Si", 0.0114, 0.4974, 0.8417], ["N", 0.69, 0.9095, 0.1396], ["N", 0.0953, 0.2574, 0.1236], ["Al", 0.4351, 0.7648, 0.8943], ["N", 0.3003, 0.8426, 0.16], ["Si", 0.3137, 0.5314, 0.2895], ["N", 0.8478, 0.2451, 0.7022], ["N", 0.5298, 0.5394, 0.604], ["Si", 0.692, 0.049, 0.9182], ["Si", 0.2646, 0.6707, 0.4923], ["N", 0.6335, 0.5558, 0.3971], ["N", 0.8124, 0.0938, 0.0011], ["N", 0.7364, 0.3313, 0.9479], ["Si", 0.4485, 0.1032, 0.0729], ["N", 0.7531, 0.107, 0.552], ["Si", 0.7517, 0.5618, 0.4861], ["N", 0.3432, 0.0459, 0.9819], ["Si", 0.3729, 0.082, 0.3153], ["Al", 0.6072, 0.2368, 0.9293], ["N", 0.3517, 0.4035, 0.7215], ["N", 0.2194, 0.9989, 0.6045], ["Si", 0.4494, 0.2832, 0.7264], ["Si", 0.8188, 0.8398, 0.8808], ["N", 0.981, 0.6352, 0.8667], ["N", 0.8643, 0.3299, 0.1605], ["N", 0.2283, 0.2494, 0.9067], ["N", 0.5053, 0.8214, 0.0242], ["N", 0.4103, 0.9954, 0.4328], ["N", 0.0035, 0.1599, 0.8974], ["N", 0.3288, 0.4378, 0.9891], ["N", 0.5731, 0.5169, 0.036], ["Al", 0.9607, 0.0331, 0.0001], ["Al", 0.7132, 0.061, 0.1385], ["N", 0.0768, 0.997, 0.1099], ["Si", 0.8874, 0.1297, 0.6133], ["Al", 0.2623, 0.7148, 0.073], ["N", 0.4885, 0.7771, 0.5433], ["N", 0.2326, 0.224, 0.5003], ["Al", 0.6072, 0.524, 0.2213], ["N", 0.8633, 0.8078, 0.741], ["Si", 0.4148, 0.7459, 0.6714], ["N", 0.9079, 0.4812, 0.7249]]}, "run_times": ["r²SCAN and HSE06 on the channel's crystal in our DFT code (4 atoms): 11 s on 16 vCPUs (Intel Xeon).", "melt, quench and vibrations of the glass with PET-MAD, 6 runs (132 atoms): 2,128 to 2,859 s each on 4 vCPUs (AMD EPYC).", "r²SCAN relaxation of the glass in our DFT code, 6 runs (132 atoms): 145 to 733 s each on 16 vCPUs (AMD EPYC, Intel Xeon).", "levels of the glass in our DFT code, once with HSE06 and twice with dielectric-dependent PBE0, 6 runs (132 atoms): 149 to 618 s each on 16 vCPUs (AMD EPYC, Intel Xeon).", "melt and quench of the insulator on the channel with PET-MAD, 10 runs (317 atoms): 1,336 to 2,366 s each on 16 vCPUs (AMD EPYC, Intel Xeon).", "r²SCAN relaxation of the stack in our DFT code, 10 runs (407 atoms): 344 to 482 s each on 16 vCPUs (AMD EPYC, Intel Xeon)."]}